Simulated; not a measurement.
{"formula": "YHf3Rh4", "space_group": "R-3m", "property": "electric field gradients and quadrupole couplings", "method": {"name": "r²SCAN", "program": "dft", "known_error": "In our tests on 74 crystals, 83 quadrupole couplings of various elements lay typically 10% from the measured ones, and within 25% four times in five, though small ones can be far off."}, "notes": ["The gradients are for atoms at rest. Vzz is the tensor's principal value of largest size. A coupling is the size of eQVzz/h, for the isotope's tabulated quadrupole moment Q (Stone, IAEA, INDC(NDS)-0833, 2021). A site's number counts its element's sites in the structure's order.", "Spin–orbit coupling is left out, which can move the gradients at and beside Hf. In our tests it moved some heavy elements' by next to nothing, and Bi's in Bi₂Se₃ by over half."], "caution": "Some of these results are doubtful; see the notes after them.", "values": {"sites": {"Y": {"Vzz_1e21_V_per_m2": -2.17, "asymmetry": 0.0}, "Hf1": {"Vzz_1e21_V_per_m2": -10.0, "asymmetry": 0.0, "Vzz_axis": "along c (towards a neighbouring Rh)", "isotope": "177Hf", "quadrupole_coupling_size_MHz": 816, "highest_NQR_line_MHz": 175}, "Hf2": {"Vzz_1e21_V_per_m2": 14.1, "asymmetry": 0.0, "Vzz_axis": "along c (towards a neighbouring Rh)", "isotope": "177Hf", "quadrupole_coupling_size_MHz": 1150, "highest_NQR_line_MHz": 247}, "Rh1": {"Vzz_1e21_V_per_m2": -2.79, "asymmetry": 0.0}, "Rh2": {"Vzz_1e21_V_per_m2": 1.44, "asymmetry": 0.0}}}, "structure": {"cell": {"a": 4.523, "c": 25.137}, "sites": [["Y", "3a", 0, 0, 0], ["Hf", "3b", 0, 0, 0.5], ["Hf", "6c", 0, 0, 0.2461], ["Rh", "6c", 0, 0, 0.1321], ["Rh", "6c", 0, 0, 0.3963]], "relaxed_in": "r²SCAN", "starting_structure": "a calculated one from the Alexandria database"}, "ground_state": {"method": "r²SCAN", "program": "dft", "energy_above_hull_meV_per_atom": 27, "magnetic_order": "none"}, "notes_on_the_results": {"notes": ["At Y, Rh1 and Rh2, a coarser mesh of k-points may change the gradient by up to a quarter, or by 0.04 × 10²¹ V/m² where it is small."]}, "run_times": {"this_property": ["r²SCAN single point with electric field gradients, 2 runs (8 atoms): 13 s (1,372 k-points) and 20 s (2,916 k-points) on 16 vCPUs (AMD EPYC)."]}}